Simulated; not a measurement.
{"formula": "PdSn", "space_group": "Pnma", "property": "surface energy and work function", "of": {"face": "(1 0 0)", "termination": "Sn, with Pd at 1.12 Å beneath it as cut"}, "method": {"name": "r²SCAN on a slab", "program": "dft", "known_error": "In our r²SCAN tests, work functions were 0.2 eV too low on average and up to 0.7 (37 faces of 16 crystals), and five elements' mean surface energies within 21% of measurement; compounds' are untested."}, "notes": ["The surface stress is rough: in our test on one face of a metal, it went from 0.8 to 1.9 N/m with the mesh and the thickness.", "The cut breaks 23.5 Pd–Sn (2.66 to 2.76 Å) and 7.8 Pd–Pd (3.14 Å) bonds per nm², for the two new faces together.", "The slab is bare and stoichiometric. A learned potential (PET-OMat) chose its cut and starting positions, from which r²SCAN relaxed it. A reconstruction may have been missed, and no other thickness was tried.", "The values leave out spin–orbit coupling."], "caution": "The crystal's structure or ground state is in some doubt; see the notes after the results.", "structure": {"cell": {"a": 6.096, "b": 3.945, "c": 6.475}, "sites": [["Pd", "4c", 0.009, 0.25, 0.1923], ["Sn", "4c", 0.1927, 0.25, 0.5918]], "relaxed_in": "r²SCAN", "starting_structure": "a measured one from the Crystallography Open Database", "slab": {"atoms": 24, "thickness_A": 18.3, "surface_cell": {"a": 3.95, "b": 6.48, "gamma": 90.0}}}, "values": {"surface_energy_J_per_m2": 1.34, "work_function_eV": 4.43, "tensile_surface_stress_averaged_over_directions_N_per_m": 2.0, "outer_atoms_move_out_from_slab_middle_A": {"Sn": -0.08}}, "ground_state": {"method": "r²SCAN", "program": "dft", "energy_above_hull_meV_per_atom": 0, "magnetic_order": "none"}, "notes_on_the_results": {"notes": ["The remaining notes are on the crystal's structure and ground state.", "Learned potentials relaxed some other structures of this formula and put them higher, and DFT didn't calculate them, so one may still be lower."]}, "run_times": {"this_property": ["The learned potential PET-OMat, screening and relaxations of candidate slabs, 3 runs (at most 112 atoms): from 27 s (1 face) to 2.0 min (13 faces) on 16 vCPUs, summing to 2.9 min.", "r²SCAN relaxation in a fixed cell, 4 runs (24 atoms, cell with vacuum, 4 steps): from 69 s (50 k-points) to 2.3 min (60 k-points) on 16 vCPUs (AMD EPYC), summing to 5.8 min.", "r²SCAN single point, 7 runs: from 17 s (8 atoms, 1,386 k-points) to 47 s (24 atoms, 126 k-points, cell with vacuum) on 16 vCPUs (AMD EPYC), summing to 3.4 min.", "Together these used 3.3 vCPU-hours.", "These runs were for 4 cuts of its faces together."]}}